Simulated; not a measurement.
{"formula": "CdCoP2O7", "space_group": "P1", "property": "relaxed structure and formation energy", "method": {"name": "r²SCAN+U (U = 2.3 eV on Co)", "program": "dft", "known_error": "On oxides and halides with a U in our tests, it missed measured formation enthalpies by 0.03 eV per atom and volumes by 1% on average. Its competing phases and elements may have used any of our builds. Put on one zero, their energies agreed within 0.13 meV per atom in nine of ten, but about one magnetic run in fifty ended in another state."}, "notes": ["A learned potential took the relaxation's first steps, and DFT finished it. No distortion of lower symmetry was looked for, except any that an order of spins or orbitals brings, so the crystal may be unstable against one.", "The hull is built from a list of measured and predicted phases of these elements, in the same method. Most of those were relaxed by a learned potential and then loosely by DFT, which in a few left the potential's cell as it was.", "The energies of the metals with a U, and of O₂, F₂ and Cl₂, each have a shift that is fitted to measured formation enthalpies.", "A label such as P1 counts that element's sites, in the structure's order.", "The formation energy is relative to hcp Cd, Co's fitted energy, black P (measured enthalpies usually start from red P or else from white P, which lies higher) and O₂'s fitted energy.", "Our list of phases has no other structure of this formula, so none was compared.", "Its gap is called direct or indirect in the zone of the magnetic cell, which is twice as large as the crystal's primitive cell and folds its bands.", "In our tests on oxides, the gap in r²SCAN with a U missed measured ones by 0.5 eV on average, and was about as often too wide as too narrow.", "r²SCAN+U can choose the wrong magnetic order, or give one to a crystal that really has none.", "With a U, an order of the d orbitals can distort a crystal far more than it really does."], "caution": "Some of these results are doubtful; see the notes after them.", "structure": {"cell": {"a": 4.541, "b": 5.408, "c": 5.429, "alpha": 104.21, "beta": 96.91, "gamma": 97.08}, "sites": [["Cd", "1a", 0, 0, 0], ["Co", "1a", 0.994, 0.6149, 0.3856], ["P", "1a", 0.4075, 0.5109, 0.9202], ["P", "1a", 0.5837, 0.0827, 0.4943], ["O", "1a", 0.2095, 0.4094, 0.0946], ["O", "1a", 0.2422, 0.6493, 0.7494], ["O", "1a", 0.288, 0.9333, 0.3361], ["O", "1a", 0.4941, 0.249, 0.754], ["O", "1a", 0.7045, 0.6681, 0.0683], ["O", "1a", 0.7504, 0.2552, 0.3574], ["O", "1a", 0.7809, 0.9077, 0.5947]], "relaxed_in": "r²SCAN+U (U = 2.3 eV on Co)", "before_relaxation": {"source": "a calculated one from the Open Quantum Materials Database", "space_group": "C2", "cell": {"a": 6.635, "b": 8.508, "c": 4.52, "beta": 101.47}, "sites": [["Cd", "2a", 0, 0, 0], ["Co", "2a", 0, 0.388, 0], ["P", "4c", 0.214, 0.7074, 0.4135], ["O", "2b", 0, 0.7591, 0.5], ["O", "4c", 0.1315, 0.2033, 0.2883], ["O", "4c", 0.1946, 0.5504, 0.2499], ["O", "4c", 0.2467, 0.3457, 0.7864]]}}, "values": {"formation_energy_eV_per_atom": -2.177, "energy_above_hull_meV_per_atom": 1, "band_gap_eV": 3.81, "gap_is_direct": true, "least_direct_gap_eV": 3.81, "density_g_per_cm3": 4.53, "volume_Å3_per_atom": 11.52, "magnetic_order": "antiferromagnetic", "kind_of_order_is_decided_in_this_method": true, "net_moment_μB_per_formula_unit": 0.0, "dimensions_of_bonding": 3, "is_polar": true, "nearest_neighbours_Å": {"P–O": 1.51, "Co–O": 2.08, "Cd–O": 2.21}, "neighbours": {"Cd": "6 O at 2.21 to 2.56 Å", "Co": "6 O at 2.08 to 2.14 Å [CoO₆ octahedron, angles 81 to 110°]", "P1 and P2": "4 O at 1.51 to 1.60 Å", "O1, O3, O5 and O7": "1 P at 1.52 to 1.53 Å, 1 Co at 2.11 to 2.14 Å and 1 Cd at 2.21 to 2.24 Å", "O2 and O6": "1 P at 1.51 to 1.52 Å, 1 Co at 2.08 to 2.11 Å (P–O–Co 146 to 147°) and 1 Cd at 2.50 to 2.56 Å", "O4": "2 P at 1.60 Å (151° apart)"}, "shortest_distances_of_other_pairs_Å": {"Cd–Co": 3.3}, "lowest_mixture_of_other_formulas": [{"formula": "Cd2P2O7", "space_group": "P-1", "share_of_atoms": 0.5, "formation_energy_eV_per_atom": -2.222, "structure_is_from": "the Materials Project"}, {"formula": "Co2P2O7", "space_group": "P2_1/c", "share_of_atoms": 0.5, "formation_energy_eV_per_atom": -2.133, "structure_is_from": "the Materials Project"}], "energy_above_that_mixture_meV_per_atom": 1}, "notes_on_the_results": {"notes": ["The crystal's structure is within 0.1 Å of space group C2.", "The crystal's relaxation began in space group C2 with 11 atoms in the primitive cell, and didn't keep that symmetry.", "Through its 6 O, Cd shares edges with 3 Co, and corners with 6 P. Through its 6 O, Co shares edges with 3 Cd, and corners with 6 P. Through its 4 O, each P shares corners with 3 Cd, 3 Co and 1 P (P–O–P 151°).", "Occupations of the d shells' natural orbitals, out of 1 for each spin, with U = 2.3 eV on Co: Co, majority 1.00 × 3, 0.99 × 2 and minority 1.00 × 2, 0.09 × 2, 0.03.", "The electrons with a U may settle in several states, and this is the lowest that a search found in this cell. The orbitals with a U have less symmetry than the starting structure, and the atoms were free to follow."]}, "run_times": {"relaxation_and_ground_state": ["The learned potential PET-OMat, first guess at the structure, which DFT may not use (11 atoms): 8 s on 4 vCPUs (AMD EPYC).", "r²SCAN+U single point, 12 runs: from 9 s (11 atoms, 80 k-points, light settings) to 67 s (11 atoms, 96 k-points, spin-polarised) on 4 vCPUs, summing to 5.1 min.", "r²SCAN+U single point, 7 runs (22 atoms, spin-polarised, light settings): from 10 s (40 k-points) to 20 s (48 k-points) on 16 vCPUs, summing to 93 s.", "r²SCAN+U search for the lowest filling of the orbitals, 3 runs (spin-polarised, light settings): from 24 s (22 atoms, 12 k-points) to 2.5 min (11 atoms, 24 k-points) on 4 vCPUs, summing to 4.1 min.", "r²SCAN+U relaxation, 6 runs (spin-polarised): from 17 s (11 atoms, 80 k-points, 3 steps) to 1.9 min (22 atoms, 168 k-points, 2 steps) on 16 vCPUs (AMD EPYC), summing to 4.7 min.", "r²SCAN+U single point with band energies, 3 runs (22 atoms, 168 k-points, spin-polarised): from 40 s (bands at 15 k-points) to 67 s (bands at 143 k-points) on 16 vCPUs (AMD EPYC), summing to 2.5 min.", "Together these used 3.0 vCPU-hours."]}}